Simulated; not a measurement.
{"material": "amorphous SiO₂/largely crystalline HfO₂ with an oxide layer of 75% Gd and 25% Ra", "family": "dipole layers between amorphous silica and largely crystalline hafnia", "design": {"dopant": "Gd", "codopant": "Ra", "share": 25}, "added_cations_1e14_per_cm2": {"Gd": 5.44, "Ra": 1.81}, "method": "Learned potentials made this structure. NEP89 quenched the two films, and PET-MAD relaxed them, and then, with every mass set to 25 u, melted the middle of the stack at 5000 K, held it at 3200 K for 4.5 ps, cooled it to 1400 K in 9 ps and then to 100 K, and relaxed it. r²SCAN in VASP at 420 eV (PAW, Γ point, dipole correction) then relaxed it for up to 12 steps, towards 0.12 eV/Å. Atoms tagged 0 stayed where the potentials put them, and those tagged 2 moved as one body. A threshold shift is the vacuum step of a blank, which is the same stack with a layer of HfO₂, less this stack's. The learned potential is poor for open 4f shells, so it melted Y in place of Gd, and only the DFT relaxation tells the two apart. There Gd is trivalent, with its 4f electrons held in the core, so their levels are left out of the gap. Our DFT code has no PAW file of Eu, Gd or Yb with 4f in the core, so VASP calculated these cells. The undoped ones are our DFT code's.", "check_against_measurements": "This method missed its check: for six elements, differences between mean shifts were 0.32 V off, where 0.25 was allowed and predicting no change gives 0.44. That supports a large change's direction, and not its size. The other quantities are unchecked. Measured with Gd alone, in other stacks: about −0.35 V from a cap of unknown dose, though +0.11 V without the gate's silicon overlayer (Caraveo-Frescas et al., Applied Physics Letters, 2012). No measured shift was compared for Ra.", "limits": "There is no silicon channel, gate metal or fixed charge, and the layer was put at the interface by hand. The potentials have no explicit long-range electrostatics. PET-MAD's energies favour large dipoles more than r²SCAN's do, so it probably exaggerates differences between layers. The slab's free faces can set its gap. The melt's height is fixed by an assumed volume for each oxide, which the added thickness mostly repeats.", "note": "This is one small glass. Its step scatters from glass to glass by 0.6 to 1.2 V, depending on the layer, so only the mean of many is a prediction. A state's shares are of its weight inside VASP's PAW spheres, and another division would give other shares.", "zero_of_the_shifts": "The blank only adds HfO₂ to HfO₂, which should shift nothing, yet its vacuum step lies 0.26 ± 0.05 V from that of the stack with no layer, for an unknown cause. So the zero of these shifts is unsure by about that much, and those from the blank were mostly more negative than the measured ones.", "threshold_shift_of_all_cells_V": {"mean": -0.665, "standard_error": 0.073, "cells": 128, "mean_from_the_stack_with_no_layer": -0.4}, "r2SCAN": {"vacuum_step_hafnia_less_silica_eV": -0.838, "slab_gap_eV": 4.162, "highest_filled_state_shares": {"O": 0.91, "Si": 0.0, "Hf": 0.09, "Ra": 0.0, "Gd": 0.0}, "lowest_empty_state_shares": {"O": 0.21, "Si": 0.0, "Hf": 0.69, "Ra": 0.03, "Gd": 0.07}, "threshold_shift_V": 0.384, "largest_force_left_eV_per_angstrom": 1.032, "dopants": {"Gd": {"effective_coordination_number": 5.0, "oxygen_bond_angstrom": 2.278, "share_of_its_oxygens_on_Si": 0.52, "share_of_its_oxygens_on_Hf": 0.52}, "Ra": {"effective_coordination_number": 6.9, "oxygen_bond_angstrom": 2.817, "share_of_its_oxygens_on_Si": 0.0, "share_of_its_oxygens_on_Hf": 1.0}}, "Si_O_Si_bridges": 42, "oxygens_on_one_Si": 12, "O_O_bonds": 0}, "structure_from_the_learned_potentials": {"cell_angstrom": [10.5, 10.5, 30.0], "elements": "O O Si Si Si O O O Si O O Si O O Si O Si O Si Si O O O O O Si O Si O O O O Si O Si Si O O Si O O O O Si O O O O O O Si O O Si O O O O O O Si O Si O Si Si O O O Si Si O O O O O O O Hf O O Hf O Hf O Hf Hf O Hf O Hf Hf O O Hf O O O Hf O O O O O O Hf O O Hf O O Hf O O Hf O Hf O Hf O Hf Hf Hf O Hf O Hf O O O Hf O O O O O O O O O Hf O O Hf Ra Gd O O O O O O Gd Gd Ra O Gd O O O Gd O Gd", "tags": "1110001110011001101110100001111000000010001001111010111100111110101110002211112111212211122112112221222112211121111121111221221112121211221111121111111111111111111", "positions_angstrom": [[1.523, 9.74, 15.55], [9.816, 0.669, 10.863], [5.413, 7.719, 11.033], [5.177, 0.056, 7.049], [10.236, 8.836, 7.434], [8.065, 0.122, 8.748], [5.941, 0.286, 13.191], [1.793, 0.054, 10.762], [6.633, 1.472, 12.379], [1.141, 4.42, 7.828], [4.697, 5.555, 5.868], [0.613, 6.25, 11.142], [0.568, 9.704, 12.986], [2.021, 5.082, 5.463], [1.091, 3.98, 6.262], [5.095, 6.926, 9.644], [2.964, 7.08, 12.771], [6.965, 6.523, 7.011], [9.118, 10.08, 9.851], [4.858, 5.316, 9.575], [0.934, 6.198, 9.555], [5.476, 10.496, 8.612], [6.88, 7.262, 11.606], [4.266, 1.364, 6.65], [8.49, 2.088, 7.019], [3.159, 6.142, 5.994], [2.283, 10.496, 5.678], [5.303, 0.25, 10.16], [4.424, 7.222, 12.175], [1.854, 2.658, 10.369], [8.08, 6.863, 9.372], [9.384, 10.019, 6.639], [2.674, 8.983, 6.192], [4.204, 9.258, 6.769], [2.622, 1.268, 6.662], [8.585, 3.684, 6.675], [8.774, 4.814, 7.856], [2.877, 6.382, 7.581], [2.421, 1.271, 9.833], [6.706, 0.15, 6.442], [2.934, 7.616, 5.31], [1.292, 8.655, 7.023], [9.61, 6.794, 11.485], [8.154, 0.487, 7.17], [1.854, 2.555, 6.083], [8.412, 9.066, 10.873], [3.261, 4.936, 9.624], [8.136, 1.815, 12.88], [5.321, 4.774, 11.034], [9.471, 7.399, 7.242], [7.967, 4.78, 14.621], [7.084, 4.106, 6.084], [7.834, 4.05, 11.157], [0.658, 0.392, 11.871], [6.555, 1.053, 10.808], [5.197, 9.29, 10.836], [10.009, 3.853, 5.829], [5.543, 4.683, 8.232], [2.77, 8.307, 13.805], [2.822, 5.609, 13.417], [8.287, 7.46, 10.836], [6.904, 5.063, 13.395], [1.3, 8.864, 14.208], [2.164, 1.002, 8.222], [6.512, 4.245, 12.022], [2.068, 5.464, 8.644], [0.766, 1.802, 12.636], [3.999, 1.206, 10.297], [5.771, 2.864, 12.569], [8.352, 6.4, 7.874], [6.032, 5.204, 6.758], [10.206, 9.215, 9.015], [9.316, 3.297, 23.046], [1.81, 10.158, 22.427], [10.08, 3.661, 18.891], [9.503, 1.626, 21.029], [10.395, 1.439, 16.367], [1.426, 5.824, 19.114], [3.253, 8.558, 22.875], [0.626, 8.569, 20.449], [7.34, 4.45, 20.865], [6.133, 10.235, 15.05], [9.895, 8.641, 24.69], [5.541, 3.653, 21.376], [1.841, 1.563, 24.352], [3.022, 1.521, 22.689], [6.054, 3.099, 17.146], [5.024, 5.711, 21.742], [5.635, 6.994, 17.184], [4.07, 3.34, 22.841], [8.628, 1.378, 22.841], [0.444, 0.056, 20.784], [3.552, 8.36, 20.847], [6.752, 4.714, 23.586], [5.825, 0.054, 21.872], [2.267, 4.856, 16.672], [9.707, 6.991, 22.804], [7.154, 7.704, 24.617], [5.878, 6.578, 23.665], [6.583, 8.422, 15.998], [9.821, 10.133, 22.55], [1.446, 3.513, 22.552], [1.922, 8.609, 24.505], [6.882, 1.956, 21.834], [9.472, 8.74, 17.118], [0.567, 6.884, 24.265], [1.664, 6.773, 22.567], [1.929, 1.568, 20.726], [5.521, 7.414, 20.583], [2.837, 4.784, 20.811], [1.833, 4.988, 24.575], [3.381, 4.838, 18.386], [4.248, 0.044, 15.473], [2.203, 3.199, 18.756], [0.369, 10.192, 17.28], [6.7, 7.333, 18.84], [8.661, 5.201, 22.806], [4.816, 3.513, 19.455], [1.104, 3.906, 20.393], [5.276, 5.026, 17.127], [2.154, 7.611, 19.6], [2.964, 5.134, 22.866], [0.453, 3.346, 24.246], [6.664, 1.302, 16.188], [8.323, 8.501, 23.212], [9.837, 1.381, 24.533], [3.394, 9.694, 16.98], [9.858, 4.786, 21.101], [6.472, 9.355, 20.484], [7.32, 10.294, 23.209], [3.593, 1.663, 19.142], [9.857, 5.172, 24.586], [1.742, 7.25, 11.713], [5.338, 8.349, 22.428], [7.377, 7.0, 22.023], [4.174, 6.661, 19.028], [3.883, 6.724, 23.927], [4.249, 10.482, 23.113], [4.523, 1.439, 21.006], [2.156, 0.752, 17.79], [8.61, 3.158, 19.998], [4.539, 10.481, 18.452], [10.04, 0.112, 19.032], [0.629, 10.231, 24.139], [9.325, 6.767, 19.254], [8.713, 1.818, 15.057], [8.248, 6.08, 15.517], [4.136, 2.542, 17.212], [7.349, 3.637, 15.621], [0.359, 7.559, 14.529], [1.797, 8.708, 18.027], [0.7, 4.782, 11.856], [1.192, 5.346, 14.856], [1.937, 2.588, 16.465], [7.408, 10.266, 18.337], [8.233, 10.201, 14.785], [2.479, 3.477, 12.351], [1.843, 3.349, 14.425], [7.323, 2.546, 18.582], [4.015, 7.848, 16.665], [9.61, 3.137, 11.84], [9.371, 4.079, 14.081], [8.773, 8.163, 15.21]]}, "structure_after_r2SCAN": {"cell_angstrom": [10.5, 10.5, 30.0], "elements": "O O Si Si Si O O O Si O O Si O O Si O Si O Si Si O O O O O Si O Si O O O O Si O Si Si O O Si O O O O Si O O O O O O Si O O Si O O O O O O Si O Si O Si Si O O O Si Si O O O O O O O Hf O O Hf O Hf O Hf Hf O Hf O Hf Hf O O Hf O O O Hf O O O O O O Hf O O Hf O O Hf O O Hf O Hf O Hf O Hf Hf Hf O Hf O Hf O O O Hf O O O O O O O O O Hf O O Hf Ra Gd O O O O O O Gd Gd Ra O Gd O O O Gd O Gd", "tags": "1110001110011001101110100001111000000010001001111010111100111110101110002211112111212211122112112221222112211121111121111221221112121211221111121111111111111111111", "positions_angstrom": [[0.792, 9.364, 15.526], [9.696, 0.586, 10.908], [5.339, 7.683, 11.168], [5.177, 0.056, 7.049], [10.236, 8.836, 7.434], [8.065, 0.122, 8.748], [5.507, 0.35, 13.25], [1.694, 0.054, 10.763], [6.427, 1.399, 12.461], [1.141, 4.42, 7.828], [4.697, 5.555, 5.868], [0.534, 6.151, 11.085], [0.367, 9.539, 12.852], [2.021, 5.082, 5.463], [1.091, 3.98, 6.262], [4.979, 6.889, 9.794], [2.859, 6.897, 12.809], [6.965, 6.523, 7.011], [9.072, 10.033, 9.855], [4.838, 5.276, 9.59], [0.875, 6.163, 9.505], [5.476, 10.496, 8.612], [6.828, 7.195, 11.697], [4.266, 1.364, 6.65], [8.49, 2.088, 7.019], [3.159, 6.142, 5.994], [2.283, 10.496, 5.678], [5.292, 0.184, 10.17], [4.337, 7.401, 12.42], [1.969, 2.651, 10.428], [7.984, 6.778, 9.382], [9.384, 10.019, 6.639], [2.674, 8.983, 6.192], [4.204, 9.258, 6.769], [2.622, 1.268, 6.662], [8.585, 3.684, 6.675], [8.774, 4.814, 7.856], [2.877, 6.382, 7.581], [2.408, 1.237, 9.854], [6.706, 0.15, 6.442], [2.934, 7.616, 5.31], [1.292, 8.655, 7.023], [9.594, 6.822, 11.43], [8.154, 0.487, 7.17], [1.854, 2.555, 6.083], [8.274, 8.998, 10.789], [3.248, 4.911, 9.611], [7.888, 1.617, 13.162], [5.374, 4.716, 11.001], [9.471, 7.399, 7.242], [6.919, 4.51, 15.075], [7.084, 4.106, 6.084], [7.863, 4.098, 11.734], [0.515, 0.337, 11.846], [6.502, 0.987, 10.897], [5.21, 9.232, 10.855], [10.009, 3.853, 5.829], [5.543, 4.683, 8.232], [2.146, 7.797, 13.987], [2.882, 5.422, 13.475], [8.211, 7.398, 10.836], [6.29, 5.061, 13.634], [0.678, 8.578, 14.121], [2.164, 1.002, 8.222], [6.358, 4.239, 12.2], [2.068, 5.464, 8.644], [0.714, 1.689, 12.713], [3.965, 1.07, 10.317], [5.627, 2.823, 12.605], [8.352, 6.4, 7.874], [6.032, 5.204, 6.758], [10.206, 9.215, 9.015], [8.274, 2.735, 23.028], [0.768, 9.595, 22.409], [9.144, 3.097, 18.876], [8.402, 1.013, 20.999], [9.632, 1.073, 16.334], [0.233, 5.394, 19.336], [2.211, 7.996, 22.857], [-0.407, 8.108, 20.338], [6.369, 3.886, 20.906], [5.326, 9.901, 14.98], [8.853, 8.079, 24.672], [4.593, 3.115, 21.498], [0.799, 1.0, 24.334], [1.98, 0.959, 22.671], [5.057, 2.582, 17.32], [4.046, 5.185, 21.744], [4.998, 6.468, 16.976], [3.028, 2.777, 22.823], [7.586, 0.816, 22.823], [-0.562, -0.448, 20.761], [2.468, 7.922, 20.862], [5.71, 4.151, 23.568], [4.768, -0.496, 21.894], [1.637, 4.588, 16.95], [8.665, 6.429, 22.786], [6.112, 7.142, 24.599], [4.836, 6.015, 23.647], [5.724, 8.158, 15.989], [8.779, 9.57, 22.532], [0.404, 2.951, 22.534], [0.88, 8.047, 24.487], [5.809, 1.427, 21.946], [8.707, 8.27, 17.096], [-0.475, 6.322, 24.247], [0.622, 6.211, 22.549], [0.964, 0.932, 20.691], [4.459, 6.945, 20.561], [1.946, 4.21, 20.786], [0.791, 4.426, 24.557], [2.682, 4.301, 18.652], [3.42, -0.534, 15.321], [1.292, 2.746, 18.79], [-0.423, 9.779, 17.249], [5.611, 6.903, 18.767], [7.619, 4.639, 22.788], [3.994, 2.861, 19.498], [0.099, 3.586, 20.307], [4.459, 4.541, 17.42], [1.146, 7.138, 19.543], [1.922, 4.572, 22.848], [-0.589, 2.784, 24.228], [5.718, 0.811, 16.312], [7.281, 7.938, 23.194], [8.795, 0.818, 24.515], [2.593, 9.174, 16.888], [8.829, 4.23, 21.104], [5.43, 8.834, 20.494], [6.278, 9.732, 23.191], [2.594, 1.098, 19.135], [8.815, 4.609, 24.568], [1.804, 7.03, 11.604], [4.296, 7.787, 22.41], [6.359, 6.464, 21.999], [3.056, 6.18, 19.222], [2.841, 6.162, 23.909], [3.207, 9.919, 23.095], [3.486, 0.851, 21.01], [1.329, 0.293, 17.684], [7.68, 2.63, 20.026], [3.643, 9.99, 18.385], [9.217, -0.238, 18.942], [-0.413, 9.668, 24.121], [8.215, 6.282, 19.411], [7.742, 1.443, 15.391], [6.783, 5.805, 16.055], [3.165, 2.086, 17.222], [6.156, 3.249, 15.741], [-0.352, 7.328, 14.396], [0.977, 8.222, 17.923], [0.539, 4.715, 11.84], [1.368, 5.697, 15.199], [1.018, 2.411, 16.475], [6.534, 9.699, 18.367], [7.463, 9.788, 14.87], [2.262, 3.432, 12.413], [0.941, 3.666, 14.434], [6.456, 2.001, 18.615], [3.206, 7.212, 16.583], [9.492, 3.351, 12.999], [8.432, 3.934, 14.855], [7.952, 7.739, 15.243]]}, "run_times": ["melt and quench of 2 cells with the learned potential PET-MAD, 64 runs (163 atoms): 2,218 to 5,334 s each on 4 vCPUs (AMD EPYC, Intel Xeon).", "r²SCAN relaxation in VASP, 128 runs (163 atoms): 1,166 to 4,806 s each on 16 vCPUs (AMD EPYC, Intel Xeon).", "HSE06 single point in VASP, 4 runs (163 atoms): 1,309 to 2,585 s each on 16 vCPUs (AMD EPYC, Intel Xeon)."]}